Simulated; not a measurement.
{"material": "amorphous SiO₂/largely crystalline HfO₂ with an oxide layer of 75% Tl and 25% Al", "family": "dipole layers between amorphous silica and largely crystalline hafnia", "design": {"dopant": "Al", "codopant": "Tl", "share": 75}, "added_cations_1e14_per_cm2": {"Al": 1.81, "Tl": 5.44}, "method": "Learned potentials made this structure. NEP89 quenched the two films, and PET-MAD relaxed them, and then, with every mass set to 25 u, melted the middle of the stack at 5000 K, held it at 3200 K for 4.5 ps, cooled it to 1400 K in 9 ps and then to 100 K, and relaxed it. r²SCAN at 500 eV (PAW, Γ point, dipole correction) then relaxed it for up to 12 steps, towards 0.12 eV/Å. Atoms tagged 0 stayed where the potentials put them, and those tagged 2 moved as one body. The undoped stacks' and crystalline oxides' values were calculated beforehand in the DFT code, with the same PAW files. A threshold shift is the vacuum step of a blank, which is the same stack with a layer of HfO₂, less this stack's.", "check_against_measurements": "This method missed its check: for six elements, differences between mean shifts were 0.32 V off, where 0.25 was allowed and predicting no change gives 0.44. That supports a large change's direction, and not its size. The other quantities are unchecked. Measured with Al alone, in other stacks: +40 mV for each 10¹⁴/cm² (Suarez-Segovia et al., IEEE Electron Device Letters), and +0.12 V for 0.56 nm of its oxide (Zheng et al., IEEE Transactions on Electron Devices, 2022). No measured shift was compared for Tl.", "limits": "There is no silicon channel, gate metal or fixed charge, and the layer was put at the interface by hand. The potentials have no explicit long-range electrostatics. PET-MAD's energies favour large dipoles more than r²SCAN's do, so it probably exaggerates differences between layers. The slab's free faces can set its gap. The melt's height is fixed by an assumed volume for each oxide, which the added thickness mostly repeats.", "note": "This is one small glass. Its step scatters from glass to glass by 0.6 to 1.2 V, depending on the layer, so only the mean of many is a prediction. A state's shares are as the DFT code divides it among the atoms, and another division would give other shares.", "zero_of_the_shifts": "The blank only adds HfO₂ to HfO₂, which should shift nothing, yet its vacuum step lies 0.26 ± 0.05 V from that of the stack with no layer, for an unknown cause. So the zero of these shifts is unsure by about that much, and those from the blank were mostly more negative than the measured ones.", "threshold_shift_of_all_cells_V": {"mean": -1.077, "standard_error": 0.091, "cells": 123, "mean_from_the_stack_with_no_layer": -0.815}, "r2SCAN": {"vacuum_step_hafnia_less_silica_eV": 0.156, "slab_gap_eV": 2.668, "highest_filled_state_shares": {"O": 0.49, "Si": 0.0, "Hf": 0.02, "Tl": 0.48, "Al": 0.01}, "lowest_empty_state_shares": {"O": 0.6, "Si": 0.25, "Hf": 0.03, "Tl": 0.12, "Al": 0.0}, "threshold_shift_V": -1.749, "largest_force_left_eV_per_angstrom": 0.112, "dopants": {"Al": {"effective_coordination_number": 3.95, "oxygen_bond_angstrom": 1.783, "share_of_its_oxygens_on_Si": 0.25, "share_of_its_oxygens_on_Hf": 0.75}, "Tl": {"effective_coordination_number": 2.84, "oxygen_bond_angstrom": 2.532, "share_of_its_oxygens_on_Si": 0.25, "share_of_its_oxygens_on_Hf": 0.88}}, "Si_O_Si_bridges": 44, "oxygens_on_one_Si": 7, "O_O_bonds": 0}, "structure_from_the_learned_potentials": {"cell_angstrom": [10.5, 10.5, 29.0], "elements": "O O O Si O Si O Si O O O Si Si O Si O Si O O Si O O O Si Si O O O Si Si O Si O Si O Si O Si O Si O O Si O Si O O O O Si O O O O O O O O O O Si O Si O Si O O O O O Si O O O O O Hf O Hf Hf Hf Hf O O O O Hf O O Hf O O Hf O O Hf O O Hf O O O Hf O O O O Hf O Hf Hf O O O Hf O Hf O Hf O Hf O O Hf O O O O O O O O O O Hf Hf O Hf O Hf O O Hf O O O O Tl Tl Al Al Tl Tl Tl O Tl O O", "tags": "00010110010111000001011011011100011010101001101101001010110000110101000111112111221121212222221222112111212122122211121211122221211211212212211211111111111111", "positions_angstrom": [[5.747, 2.725, 7.647], [1.735, 3.892, 5.678], [0.318, 4.396, 7.824], [6.464, 2.869, 9.069], [6.294, 5.914, 7.507], [4.78, 1.896, 11.31], [2.532, 3.93, 12.996], [0.259, 4.372, 6.197], [9.318, 0.576, 5.416], [9.693, 1.172, 14.367], [5.131, 6.697, 5.411], [9.566, 8.91, 11.25], [0.568, 4.906, 9.426], [1.4, 3.861, 10.411], [8.843, 1.992, 6.076], [10.344, 5.91, 5.794], [7.461, 5.685, 8.609], [9.013, 8.357, 6.056], [1.593, 8.544, 7.78], [6.173, 9.444, 11.079], [6.5, 4.325, 5.456], [5.604, 8.802, 9.71], [10.087, 10.0, 12.314], [5.953, 2.95, 6.058], [1.462, 7.973, 9.296], [7.902, 5.076, 12.284], [3.918, 0.04, 8.643], [9.707, 5.253, 10.282], [5.888, 2.122, 14.215], [4.169, 8.939, 8.976], [9.634, 3.344, 5.587], [9.035, 6.769, 6.258], [1.346, 0.962, 8.449], [1.941, 3.03, 11.797], [5.419, 0.391, 11.131], [6.416, 5.857, 5.877], [0.196, 8.656, 10.103], [2.049, 9.017, 6.298], [7.307, 1.561, 9.544], [10.226, 0.905, 8.48], [7.369, 6.4, 10.055], [4.352, 7.884, 7.75], [3.193, 3.701, 6.406], [1.352, 6.354, 9.32], [8.538, 5.994, 11.17], [0.735, 9.336, 5.44], [2.914, 8.426, 9.923], [7.109, 3.165, 14.529], [9.304, 1.963, 7.646], [8.315, 0.961, 10.606], [8.743, 6.346, 7.831], [9.842, 10.011, 7.753], [5.5, 2.343, 12.66], [4.4, 3.028, 5.493], [9.072, 7.464, 11.73], [3.531, 5.275, 6.887], [5.294, 2.965, 10.174], [3.164, 1.994, 11.305], [7.236, 1.981, 5.741], [2.794, 10.474, 6.405], [9.833, 9.723, 6.153], [7.792, 6.409, 5.303], [9.951, 1.109, 12.806], [8.531, 1.589, 12.056], [3.943, 6.858, 6.513], [9.804, 0.934, 10.008], [7.516, 4.09, 8.926], [4.488, 2.423, 14.979], [2.828, 7.73, 5.7], [3.059, 2.506, 7.528], [2.815, 0.906, 7.758], [7.966, 9.782, 10.772], [3.65, 8.186, 17.902], [5.027, 4.917, 16.334], [9.24, 2.754, 19.926], [7.695, 7.805, 17.969], [0.468, 5.641, 23.267], [8.457, 10.338, 16.742], [7.341, 1.448, 19.587], [0.457, 1.362, 19.52], [2.219, 8.305, 22.162], [7.467, 5.641, 23.267], [9.284, 8.04, 20.043], [9.066, 5.506, 19.723], [7.468, 6.894, 21.683], [0.71, 2.022, 12.306], [9.217, 8.304, 22.165], [2.353, 5.706, 19.32], [7.466, 4.17, 21.879], [5.714, 3.054, 22.169], [0.466, 9.42, 21.879], [9.216, 4.493, 23.694], [7.469, 0.389, 23.273], [7.465, 1.643, 21.691], [5.836, 2.87, 20.101], [0.467, 0.388, 23.273], [5.722, 9.742, 23.694], [2.217, 4.491, 23.696], [8.257, 1.615, 15.837], [9.005, 0.231, 19.583], [7.47, 9.422, 21.876], [5.315, 5.153, 13.664], [7.315, 6.569, 19.458], [7.289, 4.833, 18.069], [5.712, 1.686, 23.645], [2.555, 0.397, 19.288], [2.216, 6.934, 23.634], [2.067, 4.062, 18.164], [5.717, 6.936, 23.637], [3.966, 5.641, 23.265], [2.013, 9.158, 18.411], [3.964, 4.168, 21.877], [9.215, 9.74, 23.697], [9.219, 1.684, 23.645], [3.842, 4.263, 14.848], [7.566, 2.221, 17.762], [3.992, 7.041, 19.554], [2.215, 1.681, 23.648], [9.087, 3.9, 18.17], [5.715, 4.496, 23.691], [0.288, 6.554, 19.523], [0.454, 10.431, 18.009], [7.941, 5.864, 14.964], [2.215, 3.051, 22.172], [0.467, 6.893, 21.682], [3.968, 6.894, 21.682], [2.22, 9.739, 23.692], [9.359, 3.252, 16.24], [9.22, 6.934, 23.639], [5.744, 7.967, 20.085], [0.265, 5.125, 17.984], [0.467, 1.641, 21.69], [2.181, 2.832, 20.037], [5.315, 5.652, 19.138], [9.215, 3.053, 22.171], [4.089, 1.773, 19.614], [3.964, 1.642, 21.69], [5.72, 8.305, 22.163], [5.621, 0.454, 19.293], [3.969, 0.388, 23.272], [3.972, 9.421, 21.878], [0.391, 7.916, 17.988], [9.212, 9.212, 18.231], [0.467, 4.168, 21.88], [0.622, 2.608, 18.034], [2.334, 4.198, 16.171], [4.094, 3.22, 18.189], [4.673, 9.319, 14.106], [10.271, 5.432, 15.07], [5.528, 4.368, 17.93], [7.085, 4.852, 13.864], [1.383, 1.636, 15.743], [5.671, 9.814, 17.15], [4.724, 5.995, 11.501], [2.11, 8.145, 20.081], [6.319, 7.043, 15.852], [6.065, 8.537, 12.342], [6.563, 0.764, 14.744]]}, "structure_after_r2SCAN": {"cell_angstrom": [10.5, 10.5, 29.0], "elements": "O O O Si O Si O Si O O O Si Si O Si O Si O O Si O O O Si Si O O O Si Si O Si O Si O Si O Si O Si O O Si O Si O O O O Si O O O O O O O O O O Si O Si O Si O O O O O Si O O O O O Hf O Hf Hf Hf Hf O O O O Hf O O Hf O O Hf O O Hf O O Hf O O O Hf O O O O Hf O Hf Hf O O O Hf O Hf O Hf O Hf O O Hf O O O O O O O O O O Hf Hf O Hf O Hf O O Hf O O O O Tl Tl Al Al Tl Tl Tl O Tl O O", "tags": "00010110010111000001011011011100011010101001101101001010110000110101000111112111221121212222221222112111212122122211121211122221211211212212211211111111111111", "positions_angstrom": [[5.747, 2.725, 7.647], [1.735, 3.892, 5.678], [0.318, 4.396, 7.824], [6.464, 2.873, 9.07], [6.294, 5.914, 7.507], [4.739, 1.945, 11.291], [2.528, 4.035, 12.878], [0.259, 4.372, 6.197], [9.318, 0.576, 5.416], [9.672, 1.372, 14.33], [5.131, 6.697, 5.411], [9.564, 8.973, 11.264], [0.553, 4.943, 9.411], [1.384, 3.885, 10.347], [8.843, 1.992, 6.076], [10.344, 5.91, 5.794], [7.461, 5.685, 8.609], [9.013, 8.357, 6.056], [1.593, 8.544, 7.78], [6.154, 9.494, 11.094], [6.5, 4.325, 5.456], [5.608, 8.851, 9.712], [10.062, 10.077, 12.326], [5.953, 2.95, 6.058], [1.456, 8.003, 9.308], [7.905, 5.132, 12.251], [3.918, 0.04, 8.643], [9.697, 5.304, 10.255], [5.798, 2.328, 14.187], [4.173, 8.943, 8.982], [9.634, 3.344, 5.587], [9.035, 6.769, 6.258], [1.346, 0.962, 8.449], [1.929, 3.084, 11.739], [5.425, 0.459, 11.129], [6.416, 5.857, 5.877], [0.211, 8.711, 10.122], [2.049, 9.017, 6.298], [7.299, 1.554, 9.502], [10.226, 0.905, 8.48], [7.364, 6.437, 10.028], [4.352, 7.884, 7.75], [3.193, 3.701, 6.406], [1.333, 6.389, 9.294], [8.536, 6.054, 11.148], [0.735, 9.336, 5.44], [2.916, 8.441, 9.923], [7.013, 3.392, 14.456], [9.304, 1.963, 7.646], [8.3, 0.986, 10.59], [8.743, 6.346, 7.831], [9.842, 10.011, 7.753], [5.391, 2.47, 12.633], [4.4, 3.028, 5.493], [9.067, 7.522, 11.709], [3.531, 5.275, 6.887], [5.286, 2.994, 10.151], [3.126, 2.022, 11.234], [7.236, 1.981, 5.741], [2.794, 10.474, 6.405], [9.833, 9.723, 6.153], [7.792, 6.409, 5.303], [9.932, 1.212, 12.784], [8.515, 1.665, 12.01], [3.943, 6.858, 6.513], [9.791, 0.934, 9.995], [7.516, 4.09, 8.926], [4.436, 2.688, 14.985], [2.828, 7.73, 5.7], [3.059, 2.506, 7.528], [2.815, 0.906, 7.758], [7.956, 9.82, 10.773], [3.537, 8.56, 17.701], [4.992, 5.283, 16.197], [9.157, 3.196, 19.76], [7.625, 8.195, 17.798], [0.389, 6.089, 23.096], [8.341, 10.721, 16.65], [7.269, 1.883, 19.439], [0.369, 1.791, 19.374], [2.14, 8.753, 21.991], [7.387, 6.09, 23.096], [9.206, 8.462, 19.879], [8.999, 5.932, 19.541], [7.389, 7.342, 21.512], [0.695, 2.085, 12.238], [9.138, 8.753, 21.994], [2.256, 6.138, 19.182], [7.386, 4.618, 21.708], [5.635, 3.502, 21.998], [0.387, 9.868, 21.708], [9.136, 4.942, 23.523], [7.389, 0.837, 23.102], [7.386, 2.091, 21.52], [5.762, 3.329, 19.908], [0.388, 0.836, 23.102], [5.642, 10.19, 23.523], [2.138, 4.94, 23.525], [8.199, 1.979, 15.732], [8.913, 0.655, 19.447], [7.39, 9.871, 21.704], [5.272, 5.349, 13.524], [7.225, 6.984, 19.3], [7.208, 5.252, 17.931], [5.633, 2.134, 23.474], [2.488, 0.838, 19.084], [2.136, 7.382, 23.463], [1.98, 4.491, 18.036], [5.638, 7.385, 23.466], [3.886, 6.089, 23.094], [1.943, 9.592, 18.219], [3.884, 4.616, 21.706], [9.136, 10.188, 23.526], [9.139, 2.132, 23.474], [3.817, 4.538, 14.803], [7.52, 2.649, 17.599], [3.908, 7.476, 19.392], [2.135, 2.13, 23.476], [9.014, 4.331, 18.004], [5.635, 4.944, 23.52], [0.214, 6.984, 19.356], [0.354, 10.86, 17.875], [7.896, 6.1, 14.856], [2.136, 3.499, 22.0], [0.387, 7.341, 21.51], [3.888, 7.342, 21.51], [2.14, 10.187, 23.521], [9.333, 3.617, 16.054], [9.14, 7.383, 23.468], [5.658, 8.409, 19.894], [0.193, 5.557, 17.796], [0.388, 2.089, 21.518], [2.105, 3.271, 19.867], [5.218, 6.082, 18.977], [9.136, 3.502, 21.999], [4.008, 2.202, 19.45], [3.885, 2.09, 21.518], [5.64, 8.753, 21.991], [5.552, 0.904, 19.142], [3.89, 0.837, 23.101], [3.892, 9.869, 21.707], [0.323, 8.34, 17.821], [9.141, 9.617, 18.109], [0.388, 4.616, 21.708], [0.537, 3.035, 17.89], [2.25, 4.579, 16.022], [3.999, 3.653, 18.033], [4.569, 9.521, 14.105], [10.259, 5.718, 14.924], [5.463, 4.763, 17.823], [7.029, 5.069, 13.802], [1.338, 1.982, 15.701], [5.594, 10.171, 17.07], [4.644, 5.996, 11.389], [2.045, 8.616, 19.902], [6.363, 7.449, 15.621], [6.036, 8.607, 12.358], [6.512, 0.99, 14.68]]}, "run_times": ["melt and quench of 2 cells with the learned potential PET-MAD, 64 runs (158 atoms): 2,006 to 5,754 s each on 4 vCPUs (AMD EPYC, Intel Xeon).", "r²SCAN relaxation, 123 runs (158 atoms): 98 to 1,261 s each on 16 vCPUs (AMD EPYC, Intel Xeon).", "HSE06 single point, 4 runs (158 atoms): 378 to 661 s each on 16 vCPUs (AMD EPYC, Intel Xeon)."]}